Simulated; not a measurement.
{"formula": "Si", "space_group": "Fd-3m", "property": "the optical frequencies, with the atoms that move in each", "method": {"name": "lattice dynamics at Γ, starting from the crystal as relaxed in LAK", "program": "VASP 6.6.1", "run_in": "LAK", "as_run": ["VASP calculated the vibrations at Γ from displacements in LAK, for the relaxed crystal."], "in_general": "The harmonic frequencies at the zone centre of the primitive cell are calculated in the ground state's own method and magnetic order, for a metal or an insulator. They leave out the longitudinal shift, anharmonicity and the rest of the zone, so they can't show that a crystal is stable. Against 15 or more crystals' measurements, r²SCAN's and HSE06's highest frequency was typically 2 or 3% off, more if soft. Our DFT code gives the force constants, or VASP the forces on displaced atoms, from which our own scripts take them. The scripts impose the crystal's symmetry and the acoustic sum rule, and find the modes."}, "notes": ["VASP calculated the vibrations at Γ from displacements in LAK, for the relaxed crystal."], "values": {"lowest_optical_vibration_at_Γ_in_cm⁻¹": 524, "highest_vibration_at_Γ_without_the_longitudinal_shift_in_cm⁻¹": 524}, "structure": {"origin_choice": 2, "cell": {"a": 5.466}, "sites": [["Si", "8a", 0.125, 0.125, 0.125]], "relaxed_in": "LAK", "starting_structure": "a measured one from the Crystallography Open Database"}, "notes_on_the_results": {"notes": ["Optical vibrations at Γ in cm⁻¹: 524 (×3).", "The root mean square of all the frequencies at Γ, with the three acoustic ones as zero, is 371 cm⁻¹."]}, "run_times": {"this_calculation": ["VASP, LAK forces in one displaced cell for Γ phonons (2 atoms, 7×7×7 k-mesh): 18 s on 16 vCPUs (AMD EPYC)."]}}